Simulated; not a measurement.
{"formula": "V2W5Cr", "space_group": "Pbam", "property": "Bader charges", "method": {"name": "r²SCAN, with Bader's analysis of the density", "program": "our DFT code", "known_error": "In our tests on over 100 crystals, our DFT code's and VASP's mean charges of an element differed by 0.01 e in the median, and by about 0.3 e at most, in perchlorates, where our DFT code's match a calculation with all the electrons."}, "notes": ["Sites are numbered by element in the order of the structure's list, and are given only where an element's atoms differ by 0.05 e or more.", "A Bader charge is not an oxidation state: in a salt it's usually smaller, and in an alloy it also counts how the atoms share the space.", "Our own script averages the atoms' charges, and gives any maximum of the density on a bond between two like atoms of a non-metal or metalloid to those atoms.", "Electrons between the atoms, as in an electride, count as an atom's unless the density has a maximum there.", "The values leave out spin–orbit coupling.", "The remaining notes are on the crystal's structure and ground state.", "r²SCAN puts the magnetic metals Cr, Fe and Co too low in energy beside many of their compounds, so one that has been made can seem unstable, most of all where that element is among its competing phases."], "caution": "The crystal's structure or ground state is in some doubt; see the notes after the results.", "values": {"mean_charges_e": {"V": 0.82, "W": -0.35, "Cr": 0.12}, "charges_of_unlike_sites_e": {"W1": -0.43, "W2": -0.29, "W3": -0.37}, "mean_basin_volumes_Å3": {"V": 10.3, "W": 17.0, "Cr": 12.3}}, "structure": {"cell": {"a": 6.177, "b": 12.342, "c": 3.096}, "sites": [["V", "4g", 0.2488, 0.1239, 0], ["W", "2b", 0, 0, 0.5], ["W", "4g", 0.2404, 0.378, 0], ["W", "4h", 0.0062, 0.7496, 0.5], ["Cr", "2d", 0, 0.5, 0.5]], "relaxed_in": "r²SCAN", "starting_structure": "a calculated one from the Alexandria database"}, "ground_state": {"method": "r²SCAN", "program": "our DFT code", "energy_above_hull_meV_per_atom": 67, "magnetic_order": "antiferromagnetic"}, "notes_on_the_results": {"notes": ["The remaining notes are on the crystal's structure and ground state.", "DFT often gives a metal weak moments that the real one lacks, so this one's may not be real."]}, "run_times": {"this_property": ["Our DFT code, r²SCAN single point with Bader charges (16 atoms, 360 k-points, spin-polarised): 3.2 min on 16 vCPUs (Intel Xeon)."]}}